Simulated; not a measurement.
{"formula": "C30H36Cl4Mn2N6", "space_group": "P-1", "property": "magnetic ordering temperature, exchange couplings and magnons", "method": {"name": "r²SCAN+rVV10 fit to collinear orders' energies, with a classical Monte Carlo", "program": "The DFT code and UppASD 6.0.2", "known_error": "On insulators in our tests, it came within a quarter of the measured ordering temperature for 8 of 17, and was mostly too high."}, "notes": ["These values belong to the calculated collinear order, which may well not be the real one, and another order would have others.", "The couplings are from the energies of collinear orders, with the relaxed crystal held. 16 runs were made, in cells of up to 156 atoms. The k-meshes have 8 to 18 points.", "The model leaves out anisotropy, which can hold a collinear order against a small gain.", "The Curie–Weiss temperature is much rougher than an ordering temperature, and can have the wrong sign where couplings compete.", "A coupling's neighbours are the number of such pairs that an atom of its first site has, on average.", "With the same couplings, quantum spins S would have mean-field and Curie–Weiss temperatures (S + 1)/S times as large as these classical ones.", "For Cr, Mn, Fe and Ni, r²SCAN's couplings are about 1.2 to 2.2 times too strong (judging by Alaei et al., arXiv:2504.15764). Classical spins order too low, which partly hides that in the temperature.", "The remaining notes are on the crystal's structure and ground state.", "Without a U, the gap in r²SCAN+rVV10 of a compound with moments on an open d shell can be several times too narrow.", "r²SCAN+rVV10 can choose the wrong magnetic order, or give one to a crystal that really has none."], "caution": "Some of these results are doubtful; see the notes after them.", "values": {"curie_temperature_K": null, "mean_field_temperature_K": null, "curie_weiss_temperature_K": -0.35, "model_keeps_the_order": false, "magnon_bandwidth_meV": null, "mean_spins_with_what_they_induce_μB": {"Mn": 5.0}, "chief_couplings": [{"pair": "Mn–Mn", "distance_Å": 6.97, "neighbours": 1, "J_meV": -0.04}, {"pair": "Mn–Mn", "distance_Å": 7.7, "neighbours": 2, "J_meV": 0.01}, {"pair": "Mn–Mn", "distance_Å": 8.35, "neighbours": 1, "J_meV": -0.04}, {"pair": "Mn–Mn", "distance_Å": 8.35, "neighbours": 2, "J_meV": -0.01}, {"pair": "Mn–Mn", "distance_Å": 8.6, "neighbours": 2, "J_meV": -0.01}, {"pair": "Mn–Mn", "distance_Å": 8.71, "neighbours": 1, "J_meV": -0.01}]}, "structure": {"cell": {"a": 7.7, "b": 8.351, "c": 13.665, "alpha": 82.21, "beta": 84.59, "gamma": 64.6}, "sites": [["N", "2i", 0.0271, 0.0663, 0.174], ["N", "2i", 0.0624, 0.4836, 0.2945], ["N", "2i", 0.2838, 0.1933, 0.1983], ["H", "2i", 0.035, 0.2245, 0.5389], ["H", "2i", 0.1544, 0.2228, 0.8593], ["H", "2i", 0.1709, 0.4075, 0.6098], ["H", "2i", 0.2083, 0.9667, 0.7629], ["H", "2i", 0.1349, 0.6726, 0.0251], ["H", "2i", 0.2225, 0.1518, 0.4051], ["H", "2i", 0.2539, 0.2189, 0.0455], ["H", "2i", 0.2826, 0.7579, 0.3981], ["H", "2i", 0.2992, 0.412, 0.1106], ["H", "2i", 0.3442, 0.0704, 0.5807], ["H", "2i", 0.3493, 0.9448, 0.2776], ["H", "2i", 0.3626, 0.8137, 0.0165], ["H", "2i", 0.4044, 0.2278, 0.3748], ["H", "2i", 0.4592, 0.5596, 0.2644], ["H", "2i", 0.4557, 0.025, 0.089], ["H", "2i", 0.452, 1.0028, 0.749], ["H", "2i", 0.4946, 0.2994, 0.1886], ["H", "2i", 0.4808, 0.8479, 0.4587], ["Mn", "2i", 0.0487, 0.6858, 0.7606], ["C", "2i", 0.0571, 0.1584, 0.8683], ["C", "2i", 0.033, 0.4079, 0.6357], ["C", "2i", 0.0416, 0.6929, 0.4029], ["C", "2i", 0.0888, 0.0173, 0.816], ["C", "2i", 0.1055, 0.7814, 0.0687], ["C", "2i", 0.1853, 0.0072, 0.1146], ["C", "2i", 0.2203, 0.6831, 0.3667], ["C", "2i", 0.2354, 0.4731, 0.2602], ["C", "2i", 0.2309, 0.8623, 0.0619], ["C", "2i", 0.3045, 0.1123, 0.1066], ["C", "2i", 0.3182, 0.5735, 0.2936], ["C", "2i", 0.3387, 0.3434, 0.1848], ["C", "2i", 0.3721, 0.112, 0.3776], ["C", "2i", 0.3951, 0.0524, 0.2753], ["C", "2i", 0.4916, 0.0324, 0.5504], ["Cl", "2i", 0.2183, 0.7522, 0.6215], ["Cl", "2i", 0.2534, 0.4769, 0.8828]], "relaxed_in": "r²SCAN+rVV10", "starting_structure": "a measured one from the Crystallography Open Database"}, "ground_state": {"method": "r²SCAN+rVV10", "program": "dft", "energy_above_hull_meV_per_atom": 160, "magnetic_order": "ferromagnetic", "kind_of_order_is_decided_in_this_method": false}, "notes_on_the_results": {"notes": ["They are fitted to E = −Σ J e·e over pairs of unit vectors, so a positive J favours parallel spins. There are 7 couplings, out to 8.7 Å, which take in those of longer bonds. Of the couplings, 1 is too small to tell from none, and taken as none. The fit misses the energies by 0.00 meV per spin, where those energies span 0.11 meV per spin. One of the orders lies 0.11 meV per spin below the calculated order.", "All of one atom's couplings add up to: Mn −0.09 meV.", "Cooled in UppASD, the model ends in another collinear order, 0.11 meV per spin below this order. In that state the Mn–Mn pairs at 6.97 Å that are parallel in this order have a mean cosine of −1.00, and the Mn–Mn pairs at 8.35 Å that are parallel in this order have a mean cosine of −1.00.", "In a classical Monte Carlo (UppASD) the cooled state orders at 0.33 K, against 0.50 K in mean field. Since that state isn't the collinear order that was calculated, neither of its temperatures is given as a value.", "The remaining notes are on the crystal's structure and ground state.", "Its volume ends 7% smaller than in the measured structure from which it began. The calculation leaves out thermal and zero-point expansion.", "The magnetic order is undecided, since the lowest states are too close to rank with confidence."]}, "run_times": {"this_property": ["r²SCAN+rVV10 single point, 16 runs (spin-polarised): from 14 s (78 atoms, 18 k-points) to 61 s (156 atoms, 8 k-points) on 16 vCPUs, summing to 8.7 min.", "UppASD, classical Heisenberg Monte Carlo temperature scan with the model's ground state (2 spins and 9 couplings per cell, supercells of some thousands of spins): 26 s on 16 vCPUs (AMD EPYC).", "Together these used 2.4 vCPU-hours."]}}